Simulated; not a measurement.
{"formula": "Au3In2Sb", "space_group": "Cmcm", "property": "orbital make-up of the electronic states", "method": {"name": "r²SCAN, with Löwdin's projections of the states", "program": "our DFT code", "known_error": "In our tests on 61 crystals, our DFT code and VASP agreed within 0.05 eV on a centre and 1 point on a share nine times in ten, but another choice of orbitals often changes a share by 10 to 60% of itself, and typically moves a centre by 0.1 eV, or by 0.3 for an early metal's d and 0.7 for a metal's p."}, "notes": ["Our DFT code projects the states on free atoms' orbitals, made orthogonal by Löwdin's method, and our own script averages over energy, so counts and shares are approximate.", "A shell's centre is the mean energy of the middle 80% of its filled states, over all its element's atoms, and its marks are the means around their 10% and 90% points. Its count includes its share of the bonds, so a formally empty shell has one too.", "Energies are from the Fermi level, and states are counted down to −12 eV, or −17 for In 5s, In 5p, Sb 5s and Sb 5p. A shell may have gaps between its marks, so its centre is a mean and needn't be a level. Weight in a distant band can pull a mark far out, and the centre too.", "Densities of states are of both spins, and are converged to about 5%, except beside narrow peaks and in dips. Those at the Fermi level are averaged over about 0.1 eV, so beside a steep edge they take in its tail.", "The rest of the states lies in shells that aren't named, such as most elements' outer s, or in no orbital, as between the atoms. Most metals' empty p shells aren't projected on, so their neighbours' counts and shares take in part of that weight.", "These states are calculated without spin–orbit coupling, which would split Au 5d, In 5p and Sb 5p."], "values": {"filled_shells": {"Au 5d": {"electrons_per_atom": 9.6, "centre_eV": -5.07, "lower_mark_eV": -6.5, "upper_mark_eV": -3.7}, "In 5s": {"electrons_per_atom": 1.4, "centre_eV": -5.38, "lower_mark_eV": -8.2, "upper_mark_eV": -1.1}, "In 5p": {"electrons_per_atom": 2.0, "centre_eV": -3.56, "lower_mark_eV": -7.7, "upper_mark_eV": -0.5}, "Sb 5s": {"electrons_per_atom": 1.8, "centre_eV": -9.34, "lower_mark_eV": -11.2, "upper_mark_eV": -2.7}, "Sb 5p": {"electrons_per_atom": 3.4, "centre_eV": -3.5, "lower_mark_eV": -6.8, "upper_mark_eV": -0.7}}, "states_at_the_fermi_level_per_eV_per_atom": 0.31, "mean_states_per_eV_per_atom_in_ranges_from_the_fermi_level": {"−1.5 to 0 eV": 0.4, "−0.3 to 0 eV": 0.36, "0 to 0.3 eV": 0.3, "0 to 1.5 eV": 0.34}, "shares_at_the_fermi_level_percent": {"In 5p": 38, "Sb 5p": 21, "Au 5d": 13, "In 5s": 12, "Sb 5s": 4, "the rest": 12}, "states_at_the_fermi_level_per_eV_per_atom_of_its_element": {"Au 5d": 0.08, "In 5s": 0.11, "In 5p": 0.35, "Sb 5s": 0.07, "Sb 5p": 0.4}}, "structure": {"cell": {"a": 13.005, "b": 7.475, "c": 5.62}, "sites": [["Au", "4a", 0, 0, 0], ["Au", "8e", 0.3329, 0, 0], ["In", "8g", 0.1687, 0.1645, 0.25], ["Sb", "4c", 0, 0.6746, 0.25]], "relaxed_in": "r²SCAN", "starting_structure": "a calculated one from the Alexandria database"}, "ground_state": {"method": "r²SCAN", "program": "our DFT code", "energy_above_hull_meV_per_atom": 4, "magnetic_order": "none"}, "notes_on_the_results": {"notes": ["Within 1.5 eV of the Fermi level the density of states, per eV and atom and averaged over about 0.1 eV, is highest (0.44) at −0.95 eV. Within 1.5 eV of the Fermi level it is lowest (0.27) at +0.05 eV."]}, "run_times": {"this_property": ["Our DFT code, r²SCAN single point with density of states (12 atoms, 252 k-points, 1,200-point k-mesh for the density of states): 35 s on 16 vCPUs (AMD EPYC)."]}}